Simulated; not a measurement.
{"series": "the step X–H → bare X + H in a nearby bond (X is the site's own atom), at the dangling bonds in a stack of Al₂O₃ on In-terminated InP(001)", "what_changes": "the site", "about": "These values are gathered from the members' own records, and the series may have further members that aren't given here. A pair of members is compared in the methods that have both. The methods disagree on it if two put it in opposite orders, each by more than any stated margin, and it's otherwise too close to tell if one is within that margin. Signs are counted likewise. A percentage is null where the mean size is within the margin. Agreement between methods doesn't show that they're right.", "quantities": [{"quantity": "the barrier from the start, in eV", "methods_and_checks": ["Plane-wave PAW DFT, with waves that fade out about a cutoff of 510 eV and end at 561, the one k-point (¼, ¼, ¼) and 0.01 eV of Gaussian smearing. A learned potential proposed each route, and r²SCAN and HSE06 each relaxed its ends and its elastic band, unless a member's note says otherwise. The other hybrids are single points on HSE06's path, and the other functionals on r²SCAN's. Each member has its own lowest route, so the partner atoms can differ, as well as what the series changes. A route has a start and an end. Each is this route's own local minimum, with the reactants or the products side by side, and their lowest form can lie well under it. Against 10 measured activation energies of H₂'s reaction with dangling bonds and of the H's loss, with zero-point terms, HSE06 was 0.35 eV off on average (16% of their size). That missed our marks, but beat predicting no change between like cases. The others' mean misses were: HISS 0.36 eV (17%), r²SCAN 0.39 eV (18%). At the Si and Ge of a channel, its barriers counted from H₂ in the gas were on average 0.33 eV too low (21%), and its energies to free an H atom 0.48 eV too high (18%). Some of the measured barriers count from H₂ dissolved in the oxide, which could move that first error by 0.1 eV (6%) either way. Those are all in Si, SiGe, SiC or SiO₂, and no other material's, passivant's or step's energy was checked. On Al₂O₃ on In-terminated InP(001): The disorder of so small a cell leaves a built-in field of about 0.5 V/nm in the film, in HSE06, which shifts its levels with depth."], "members": [{"member": "a dangling bond on In, backed by two P and one O, at H114, 0.5 Å into the InP from interface 1, the upper cation-terminated (001) face of InP under Al₂O₃", "note": "In HSE06 and r²SCAN H263 ends on P93 alone, and not midway in a bond.", "HSE06": 1.43, "HISS": 1.6, "r²SCAN": 1.36, "RPBE": 1.27}, {"member": "a dangling bond on In, backed by two P and one O, at H122, 0.4 Å into the InP from interface 2, the lower cation-terminated (001) face of InP under Al₂O₃", "note": "In HSE06 and r²SCAN H263 ends on P10 alone, and not midway in a bond. In r²SCAN another route's end, with the products placed otherwise, lies 0.18 eV under this one's, so the barrier from there is that much higher.", "HSE06": 1.21, "HISS": 1.32, "r²SCAN": 1.2, "RPBE": 1.16}], "agreement": {"margin": 0.05, "all methods": {"on_each_member's_sign": {"agree": 2, "disagree": 0}, "on_each_pair's_order": {"agree": 1, "disagree": 0}}, "HISS against HSE06": {"on_each_member's_sign": {"agree": 2, "disagree": 0}, "on_each_pair's_order": {"agree": 1, "disagree": 0}, "mean_difference": 0.14, "mean_absolute_difference_as_percent_of_the_mean_size": 10.6, "mean_absolute_difference_in_changes_between_members_as_percent_of_their_mean_size": 27.3}, "r²SCAN against HSE06": {"on_each_member's_sign": {"agree": 2, "disagree": 0}, "on_each_pair's_order": {"agree": 1, "disagree": 0}, "mean_difference": -0.04, "mean_absolute_difference_as_percent_of_the_mean_size": 3.0, "mean_absolute_difference_in_changes_between_members_as_percent_of_their_mean_size": 27.3}, "RPBE against HSE06": {"on_each_member's_sign": {"agree": 2, "disagree": 0}, "on_each_pair's_order": {"agree": 1, "disagree": 0}, "mean_difference": -0.105, "mean_absolute_difference_as_percent_of_the_mean_size": 8.0, "mean_absolute_difference_in_changes_between_members_as_percent_of_their_mean_size": 50.0}}}, {"quantity": "the reverse barrier, in eV", "methods_and_checks": ["Plane-wave PAW DFT, with waves that fade out about a cutoff of 510 eV and end at 561, the one k-point (¼, ¼, ¼) and 0.01 eV of Gaussian smearing. A learned potential proposed each route, and r²SCAN and HSE06 each relaxed its ends and its elastic band, unless a member's note says otherwise. The other hybrids are single points on HSE06's path, and the other functionals on r²SCAN's. Each member has its own lowest route, so the partner atoms can differ, as well as what the series changes. A route has a start and an end. Each is this route's own local minimum, with the reactants or the products side by side, and their lowest form can lie well under it. Against 10 measured activation energies of H₂'s reaction with dangling bonds and of the H's loss, with zero-point terms, HSE06 was 0.35 eV off on average (16% of their size). That missed our marks, but beat predicting no change between like cases. The others' mean misses were: HISS 0.36 eV (17%), r²SCAN 0.39 eV (18%). At the Si and Ge of a channel, its barriers counted from H₂ in the gas were on average 0.33 eV too low (21%), and its energies to free an H atom 0.48 eV too high (18%). Some of the measured barriers count from H₂ dissolved in the oxide, which could move that first error by 0.1 eV (6%) either way. Those are all in Si, SiGe, SiC or SiO₂, and no other material's, passivant's or step's energy was checked. On Al₂O₃ on In-terminated InP(001): The disorder of so small a cell leaves a built-in field of about 0.5 V/nm in the film, in HSE06, which shifts its levels with depth."], "members": [{"member": "a dangling bond on In, backed by two P and one O, at H114, 0.5 Å into the InP from interface 1, the upper cation-terminated (001) face of InP under Al₂O₃", "note": "In HSE06 and r²SCAN H263 ends on P93 alone, and not midway in a bond.", "HSE06": 0.62, "HISS": 0.69, "r²SCAN": 0.53, "RPBE": 0.53}, {"member": "a dangling bond on In, backed by two P and one O, at H122, 0.4 Å into the InP from interface 2, the lower cation-terminated (001) face of InP under Al₂O₃", "note": "In HSE06 and r²SCAN H263 ends on P10 alone, and not midway in a bond. In r²SCAN another route's end, with the products placed otherwise, lies 0.18 eV under this one's, so the barrier from there is that much higher.", "HSE06": 0.88, "HISS": 0.85, "r²SCAN": 0.91, "RPBE": 0.95}], "agreement": {"margin": 0.05, "all methods": {"on_each_member's_sign": {"agree": 2, "disagree": 0}, "on_each_pair's_order": {"agree": 1, "disagree": 0}}, "HISS against HSE06": {"on_each_member's_sign": {"agree": 2, "disagree": 0}, "on_each_pair's_order": {"agree": 1, "disagree": 0}, "mean_difference": 0.02, "mean_absolute_difference_as_percent_of_the_mean_size": 6.7, "mean_absolute_difference_in_changes_between_members_as_percent_of_their_mean_size": 38.5}, "r²SCAN against HSE06": {"on_each_member's_sign": {"agree": 2, "disagree": 0}, "on_each_pair's_order": {"agree": 1, "disagree": 0}, "mean_difference": -0.03, "mean_absolute_difference_as_percent_of_the_mean_size": 8.0, "mean_absolute_difference_in_changes_between_members_as_percent_of_their_mean_size": 46.2}, "RPBE against HSE06": {"on_each_member's_sign": {"agree": 2, "disagree": 0}, "on_each_pair's_order": {"agree": 1, "disagree": 0}, "mean_difference": -0.01, "mean_absolute_difference_as_percent_of_the_mean_size": 10.7, "mean_absolute_difference_in_changes_between_members_as_percent_of_their_mean_size": 61.5}}}, {"quantity": "the reaction energy, in eV", "methods_and_checks": ["Plane-wave PAW DFT, with waves that fade out about a cutoff of 510 eV and end at 561, the one k-point (¼, ¼, ¼) and 0.01 eV of Gaussian smearing. A learned potential proposed each route, and r²SCAN and HSE06 each relaxed its ends and its elastic band, unless a member's note says otherwise. The other hybrids are single points on HSE06's path, and the other functionals on r²SCAN's. Each member has its own lowest route, so the partner atoms can differ, as well as what the series changes. A route has a start and an end. Each is this route's own local minimum, with the reactants or the products side by side, and their lowest form can lie well under it. Against 10 measured activation energies of H₂'s reaction with dangling bonds and of the H's loss, with zero-point terms, HSE06 was 0.35 eV off on average (16% of their size). That missed our marks, but beat predicting no change between like cases. The others' mean misses were: HISS 0.36 eV (17%), r²SCAN 0.39 eV (18%). At the Si and Ge of a channel, its barriers counted from H₂ in the gas were on average 0.33 eV too low (21%), and its energies to free an H atom 0.48 eV too high (18%). Some of the measured barriers count from H₂ dissolved in the oxide, which could move that first error by 0.1 eV (6%) either way. Those are all in Si, SiGe, SiC or SiO₂, and no other material's, passivant's or step's energy was checked. On Al₂O₃ on In-terminated InP(001): The disorder of so small a cell leaves a built-in field of about 0.5 V/nm in the film, in HSE06, which shifts its levels with depth."], "members": [{"member": "a dangling bond on In, backed by two P and one O, at H114, 0.5 Å into the InP from interface 1, the upper cation-terminated (001) face of InP under Al₂O₃", "note": "In HSE06 and r²SCAN H263 ends on P93 alone, and not midway in a bond.", "HSE06": 0.81, "HISS": 0.91, "r²SCAN": 0.83, "RPBE": 0.74}, {"member": "a dangling bond on In, backed by two P and one O, at H122, 0.4 Å into the InP from interface 2, the lower cation-terminated (001) face of InP under Al₂O₃", "note": "In HSE06 and r²SCAN H263 ends on P10 alone, and not midway in a bond. In r²SCAN another route's end, with the products placed otherwise, lies 0.18 eV under this one's, so the barrier from there is that much higher.", "HSE06": 0.33, "HISS": 0.47, "r²SCAN": 0.29, "RPBE": 0.21}], "agreement": {"margin": 0.05, "all methods": {"on_each_member's_sign": {"agree": 2, "disagree": 0}, "on_each_pair's_order": {"agree": 1, "disagree": 0}}, "HISS against HSE06": {"on_each_member's_sign": {"agree": 2, "disagree": 0}, "on_each_pair's_order": {"agree": 1, "disagree": 0}, "mean_difference": 0.12, "mean_absolute_difference_as_percent_of_the_mean_size": 21.1, "mean_absolute_difference_in_changes_between_members_as_percent_of_their_mean_size": 8.3}, "r²SCAN against HSE06": {"on_each_member's_sign": {"agree": 2, "disagree": 0}, "on_each_pair's_order": {"agree": 1, "disagree": 0}, "mean_difference": -0.01, "mean_absolute_difference_as_percent_of_the_mean_size": 5.3, "mean_absolute_difference_in_changes_between_members_as_percent_of_their_mean_size": 12.5}, "RPBE against HSE06": {"on_each_member's_sign": {"agree": 2, "disagree": 0}, "on_each_pair's_order": {"agree": 1, "disagree": 0}, "mean_difference": -0.095, "mean_absolute_difference_as_percent_of_the_mean_size": 16.7, "mean_absolute_difference_in_changes_between_members_as_percent_of_their_mean_size": 10.4}}}, {"quantity": "the top's height over the separated reactants, with the site neutral, any molecule in the gas and any carrier at the band edge of InP, in eV", "methods_and_checks": ["Plane-wave PAW DFT, with waves that fade out about a cutoff of 510 eV and end at 561, the one k-point (¼, ¼, ¼) and 0.01 eV of Gaussian smearing. A learned potential proposed each route, and r²SCAN and HSE06 each relaxed its ends and its elastic band, unless a member's note says otherwise. The other hybrids are single points on HSE06's path, and the other functionals on r²SCAN's. Each member has its own lowest route, so the partner atoms can differ, as well as what the series changes. A route has a start and an end. Each is this route's own local minimum, with the reactants or the products side by side, and their lowest form can lie well under it. Against 10 measured activation energies of H₂'s reaction with dangling bonds and of the H's loss, with zero-point terms, HSE06 was 0.35 eV off on average (16% of their size). That missed our marks, but beat predicting no change between like cases. The others' mean misses were: HISS 0.36 eV (17%), r²SCAN 0.39 eV (18%). At the Si and Ge of a channel, its barriers counted from H₂ in the gas were on average 0.33 eV too low (21%), and its energies to free an H atom 0.48 eV too high (18%). Some of the measured barriers count from H₂ dissolved in the oxide, which could move that first error by 0.1 eV (6%) either way. Those are all in Si, SiGe, SiC or SiO₂, and no other material's, passivant's or step's energy was checked. On Al₂O₃ on In-terminated InP(001): The disorder of so small a cell leaves a built-in field of about 0.5 V/nm in the film, in HSE06, which shifts its levels with depth."], "members": [{"member": "a dangling bond on In, backed by two P and one O, at H114, 0.5 Å into the InP from interface 1, the upper cation-terminated (001) face of InP under Al₂O₃", "note": "In HSE06 and r²SCAN H263 ends on P93 alone, and not midway in a bond.", "HSE06": 1.43, "HISS": 1.6, "r²SCAN": 1.36, "RPBE": 1.26}, {"member": "a dangling bond on In, backed by two P and one O, at H122, 0.4 Å into the InP from interface 2, the lower cation-terminated (001) face of InP under Al₂O₃", "note": "In HSE06 and r²SCAN H263 ends on P10 alone, and not midway in a bond. In r²SCAN another route's end, with the products placed otherwise, lies 0.18 eV under this one's, so the barrier from there is that much higher.", "HSE06": 1.21, "HISS": 1.32, "r²SCAN": 1.2, "RPBE": 1.16}], "agreement": {"margin": 0.05, "all methods": {"on_each_member's_sign": {"agree": 2, "disagree": 0}, "on_each_pair's_order": {"agree": 1, "disagree": 0}}, "HISS against HSE06": {"on_each_member's_sign": {"agree": 2, "disagree": 0}, "on_each_pair's_order": {"agree": 1, "disagree": 0}, "mean_difference": 0.14, "mean_absolute_difference_as_percent_of_the_mean_size": 10.6, "mean_absolute_difference_in_changes_between_members_as_percent_of_their_mean_size": 27.3}, "r²SCAN against HSE06": {"on_each_member's_sign": {"agree": 2, "disagree": 0}, "on_each_pair's_order": {"agree": 1, "disagree": 0}, "mean_difference": -0.04, "mean_absolute_difference_as_percent_of_the_mean_size": 3.0, "mean_absolute_difference_in_changes_between_members_as_percent_of_their_mean_size": 27.3}, "RPBE against HSE06": {"on_each_member's_sign": {"agree": 2, "disagree": 0}, "on_each_pair's_order": {"agree": 1, "disagree": 0}, "mean_difference": -0.11, "mean_absolute_difference_as_percent_of_the_mean_size": 8.3, "mean_absolute_difference_in_changes_between_members_as_percent_of_their_mean_size": 54.5}}}]}